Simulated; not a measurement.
{"formula": "CaAu6Al3", "space_group": "P1", "property": "Bader charges", "method": {"name": "r²SCAN, with Bader's analysis of the density", "program": "our DFT code", "known_error": "In our tests on over 100 crystals, our DFT code's and VASP's mean charges of an element differed by 0.01 e in the median, and by about 0.3 e at most, in perchlorates, where our DFT code's match a calculation with all the electrons."}, "notes": ["Sites are numbered by element in the order of the structure's list, and are given only where an element's atoms differ by 0.05 e or more.", "A Bader charge is not an oxidation state: in a salt it's usually smaller, and in an alloy it also counts how the atoms share the space.", "Our own script averages the atoms' charges, and gives any maximum of the density on a bond between two like atoms of a non-metal or metalloid to those atoms.", "Electrons between the atoms, as in an electride, count as an atom's unless the density has a maximum there.", "The values leave out spin–orbit coupling."], "structure": {"cell": {"a": 6.136, "b": 6.138, "c": 6.107, "alpha": 106.02, "beta": 104.05, "gamma": 110.28}, "sites": [["Ca", "1a", 0, 0, 0], ["Au", "1a", 0.0323, 0.1431, 0.5341], ["Au", "1a", 0.4464, 0.6783, 0.6825], ["Au", "1a", 0.4842, 0.3488, 0.9517], ["Au", "1a", 0.5269, 0.0033, 0.1726], ["Au", "1a", 0.7646, 0.4338, 0.6397], ["Au", "1a", 0.975, 0.4988, 0.2759], ["Al", "1a", 0.1832, 0.5547, 0.9724], ["Al", "1a", 0.3527, 0.9738, 0.5126], ["Al", "1a", 0.6689, 0.7064, 0.379]], "relaxed_in": "r²SCAN", "starting_structure": "a calculated one from the Alexandria database"}, "values": {"mean_charges_e": {"Ca": 1.46, "Au": -1.17, "Al": 1.86}, "charges_of_unlike_sites_e": {"Au1": -1.26, "Au2": -1.21, "Au3": -1.18, "Au4": -1.33, "Au5": -0.97, "Au6": -1.09}, "mean_basin_volumes_Å3": {"Ca": 13.7, "Au": 26.0, "Al": 7.5}}, "ground_state": {"method": "r²SCAN", "program": "our DFT code", "energy_above_hull_meV_per_atom": 84, "magnetic_order": "none"}, "run_times": {"this_property": ["Our DFT code, r²SCAN single point with Bader charges (10 atoms, 504 k-points): 33 s on 16 vCPUs (AMD EPYC)."]}}